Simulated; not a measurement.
{"material": "YC₂ on GaN(10-10)", "family": "contacts to nitride semiconductors", "design": {"semiconductor": "GaN", "face": "(10-10)", "contact": "YC2"}, "name": "YC₂ on GaN(10-10)", "semiconductor": "GaN", "semiconductor_face": "(10-10)", "contact": "YC2", "contact_structure": "relaxed from COD 1532420", "contact_space_group": "I4/mmm", "spin": "none, so any magnetic order is left out", "terminating_element": null, "segregated_element": null, "method": "Periodic cells of alternating semiconductor and contact, each with two interfaces and its own orientation of the contact, which takes the strain. The learned potential PET-MAD chose each cell's endings and arrangement. Our DFT code then relaxed all but the semiconductor's middle in r²SCAN (PAW, 480 eV). A barrier joins r²SCAN's Fermi level to the bulk's HSE06 band edges through the electrostatic potential in that middle, with spin–orbit coupling in the valence edge. It and the interface energy are means of the cell's two interfaces. The interface energy is against the bulk semiconductor and the strained contact, whose strain energy is the learned potential's, at the chemical potentials given, which are in the middle of any range that is left free, and against the pure element for any added atoms. That with no reservoir has each cell at the potentials that favour it least, of those that the two crystals allow. A relaxation has settled once its forces are under 0.12 eV/Å and the next step promises under 0.03 eV, or once they are under 0.35 eV/Å and two steps have gained under 0.03 eV.", "check_against_measurements": {"summary": "This method failed its comparison with measurements on such contacts. Against published electron barriers of 13 contacts on GaN and AlN, it was 1.16 eV off (root mean square), though studies of n-type and p-type layers differ by more than that among themselves. Within one study, the difference between two contacts was 1.00 eV off, which is worse than the 0.42 eV of predicting none. AlGaN₂, BN, most compounds and interface energies are unchecked. That comparison came before the search was made to favour stoichiometric faces, and a rerun of most of its cases was still worse than predicting none. The calculated gaps of GaN and AlN are 3.15 and 5.61 eV, against a measured 3.43 (Liu et al., MRS Proceedings) and 6.02 (Physical Review B 82, 075208, 2010). So these values are this method's, and aren't known to be a real contact's.", "properties": {}}, "notes": ["every interface is clean and at 0 K; the search lets the outer 3 to 4 Å of each crystal mix, which for a reactive metal can take up most or all of the contact, as that may be only 11 Å thick", "the search is short and can miss the lowest arrangement, and the barriers have no image lowering or band bending", "the k-mesh is shifted to leave out the zone's centre, so states at a band's very edge aren't sampled; a negative barrier means that the Fermi level lies in the band, and its size is rough", "VASP supplied the band edges' small steps from the k-mesh to the true extrema, and the spin–orbit shift", "in choosing the cells, any more or less N than a stoichiometric face has was priced at whichever end of the semiconductor's range of chemical potentials favours it least"], "caution": "Some of these results are doubtful; see the notes after them.", "electron_barrier_eV": 2.04, "hole_barrier_eV": 1.11, "hse06_band_gap_eV": 3.15, "interface_energy_J_per_m2": 0.59, "interface_energy_with_no_reservoir_J_per_m2": 1.24, "values_are": "means over the cells", "cells_without_a_result": 0, "barrier_standard_error_eV": 0.37, "barrier_standard_error_is": "from the difference between a cell's two interfaces", "chemical_potentials_against_the_elements_eV": {"Ga": -0.65, "N": -0.65, "Y": -0.67, "C": -0.34}, "cells": [{"contact_face": "(110)", "contact_strains_percent": [3.1, -0.1], "area_angstrom2": 33.1, "formula": "C18Ga31N32Y12", "electron_barrier_eV": 2.04, "hole_barrier_eV": 1.11, "interface_energy_J_per_m2": 0.59, "rough_electron_barriers_at_the_semiconductors_upper_and_lower_faces_from_the_field_in_its_middle_eV": [2.41, 1.67], "k_mesh": [6, 4, 1], "largest_force_eV_per_angstrom": 0.093, "relaxation_settled": true, "thickest_mixed_layer_angstrom": 2.0, "contact_atoms": 30, "contact_atoms_over_3.6_angstrom_from_the_semiconductors": 19, "structure_from_the_learned_potential": {"lattice_angstrom": [[0.0, 5.194, 0.0], [-6.377, 0.0, 0.0], [2.238, -2.411, 36.883]], "species": ["C", "C", "Y", "C", "C", "Y", "Ga", "C", "Y", "Y", "N", "N", "Ga", "Ga", "N", "Ga", "N", "Ga", "N", "Ga", "N", "N", "Ga", "N", "Ga", "Ga", "N", "Ga", "N", "Ga", "N", "Ga", "N", "Ga", "N", "Ga", "N", "Ga", "N", "Ga", "N", "Ga", "N", "Ga", "N", "Ga", "N", "Ga", "N", "Ga", "N", "Ga", "N", "Ga", "N", "Ga", "N", "Ga", "N", "N", "Ga", "N", "Ga", "N", "Ga", "Ga", "N", "N", "Ga", "N", "Ga", "N", "Y", "Y", "C", "C", "Y", "Y", "C", "C", "C", "C", "C", "Y", "Y", "C", "C", "C", "C", "Y", "Y", "C", "C"], "cartesian_positions_angstrom": [[-5.478, 0.124, -14.842], [-2.264, 2.794, -14.63], [-6.083, 2.755, -14.722], [-3.562, 2.777, -14.57], [-0.382, 0.149, -14.758], [-2.965, 0.189, -14.536], [-0.748, 0.882, -12.588], [-2.581, 0.275, -12.126], [-2.878, 2.927, -11.928], [-4.758, 0.211, -10.598], [-4.639, 3.014, -10.374], [-1.622, 3.224, -10.099], [-1.733, 5.174, -10.093], [-6.345, 2.613, -9.333], [-0.125, 0.655, -9.271], [-3.181, 2.584, -9.075], [-3.213, 0.65, -9.07], [-0.016, 5.2, -7.421], [-6.35, 3.233, -7.438], [-3.199, 5.197, -7.288], [-3.19, 3.247, -7.293], [-4.82, 0.642, -6.435], [-1.557, 2.594, -6.452], [-1.578, 0.637, -6.422], [-4.805, 2.597, -6.433], [-4.792, 0.002, -4.598], [-4.788, 3.24, -4.597], [-1.587, -0.0, -4.594], [-1.586, 3.236, -4.608], [0.0, 2.599, -3.682], [0.0, 0.642, -3.682], [-3.188, 2.599, -3.682], [-3.188, 0.642, -3.682], [-3.188, 0.002, -1.841], [-3.188, 3.239, -1.841], [0.0, 0.002, -1.841], [0.0, 3.239, -1.841], [-4.783, 2.599, -0.92], [-4.783, 0.642, -0.92], [-1.594, 2.599, -0.92], [-1.594, 0.642, -0.92], [-1.594, 0.002, 0.92], [-1.594, 3.239, 0.92], [-4.783, 0.002, 0.92], [-4.783, 3.239, 0.92], [-3.188, 2.599, 1.841], [-3.188, 0.642, 1.841], [0.0, 2.599, 1.841], [0.0, 0.642, 1.841], [0.0, 0.002, 3.682], [0.0, 3.239, 3.682], [-3.188, 0.002, 3.682], [-3.188, 3.239, 3.682], [-1.584, 2.602, 4.603], [-1.591, 0.646, 4.583], [-4.79, 2.602, 4.608], [-4.791, 0.642, 4.606], [-1.574, 5.201, 6.42], [-1.554, 3.248, 6.426], [-4.799, 3.244, 6.432], [-4.82, 5.202, 6.462], [-3.178, 0.666, 7.281], [-3.17, 2.618, 7.309], [-0.041, 0.65, 7.421], [-6.367, 2.62, 7.448], [-3.178, 5.182, 9.061], [-3.123, 3.26, 9.077], [-6.277, 3.268, 9.282], [-0.056, 5.218, 9.317], [-4.775, 0.673, 9.998], [-4.638, 2.652, 10.124], [-1.727, 0.414, 10.43], [-1.593, 2.825, 10.727], [-3.645, 0.304, 11.82], [-3.873, 2.923, 12.001], [-0.686, 2.928, 13.303], [-4.14, 2.928, 14.187], [-0.685, 0.343, 14.429], [-4.532, 0.337, 14.412], [-3.229, 0.338, 14.44], [-0.524, 2.942, 14.572], [-4.453, 2.936, 16.951], [-1.28, 0.341, 17.007], [-0.614, 2.937, 17.018], [-3.813, 0.336, 16.972], [-3.161, 2.936, 16.912], [-6.359, 0.341, 17.016], [-4.461, 0.333, 19.603], [-1.275, 2.944, 19.596], [-0.619, 0.345, 19.641], [-3.821, 2.93, 19.543], [-3.162, 0.333, 19.615], [-6.36, 2.942, 19.614]]}, "structure_relaxed_in_r2scan": {"lattice_angstrom": [[0.0, 5.194, 0.0], [-6.377, 0.0, 0.0], [2.252, -2.413, 36.856]], "species": ["C", "C", "Y", "C", "C", "Y", "Ga", "C", "Y", "Y", "N", "N", "Ga", "Ga", "N", "Ga", "N", "Ga", "N", "Ga", "N", "N", "Ga", "N", "Ga", "Ga", "N", "Ga", "N", "Ga", "N", "Ga", "N", "Ga", "N", "Ga", "N", "Ga", "N", "Ga", "N", "Ga", "N", "Ga", "N", "Ga", "N", "Ga", "N", "Ga", "N", "Ga", "N", "Ga", "N", "Ga", "N", "Ga", "N", "N", "Ga", "N", "Ga", "N", "Ga", "Ga", "N", "N", "Ga", "N", "Ga", "N", "Y", "Y", "C", "C", "Y", "Y", "C", "C", "C", "C", "C", "Y", "Y", "C", "C", "C", "C", "Y", "Y", "C", "C"], "cartesian_positions_angstrom": [[-5.429, 0.108, -14.786], [-2.233, 2.772, -14.655], [-6.064, 2.739, -14.709], [-3.528, 2.774, -14.594], [-0.343, 0.14, -14.712], [-2.914, 0.175, -14.576], [-0.755, 0.879, -12.605], [-2.577, 0.257, -12.145], [-2.877, 2.929, -11.933], [-4.764, 0.215, -10.579], [-4.641, 3.028, -10.372], [-1.622, 3.22, -10.109], [-1.728, 5.176, -10.109], [-6.349, 2.617, -9.328], [-0.117, 0.653, -9.256], [-3.175, 2.587, -9.079], [-3.21, 0.651, -9.075], [-0.02, 5.201, -7.409], [-6.355, 3.237, -7.437], [-3.203, 5.199, -7.29], [-3.194, 3.251, -7.297], [-4.822, 0.646, -6.436], [-1.562, 2.595, -6.451], [-1.584, 0.642, -6.423], [-4.808, 2.598, -6.433], [-4.792, 0.003, -4.596], [-4.788, 3.241, -4.6], [-1.588, 0.001, -4.592], [-1.586, 3.238, -4.611], [0.0, 2.599, -3.682], [0.0, 0.642, -3.682], [-3.188, 2.599, -3.682], [-3.188, 0.642, -3.682], [-3.188, 0.002, -1.841], [-3.188, 3.239, -1.841], [0.0, 0.002, -1.841], [0.0, 3.239, -1.841], [-4.783, 2.599, -0.92], [-4.783, 0.642, -0.92], [-1.594, 2.599, -0.92], [-1.594, 0.642, -0.92], [-1.594, 0.002, 0.92], [-1.594, 3.239, 0.92], [-4.783, 0.002, 0.92], [-4.783, 3.239, 0.92], [-3.188, 2.599, 1.841], [-3.188, 0.642, 1.841], [0.0, 2.599, 1.841], [0.0, 0.642, 1.841], [0.0, 0.002, 3.682], [0.0, 3.239, 3.682], [-3.188, 0.002, 3.682], [-3.188, 3.239, 3.682], [-1.585, 2.601, 4.601], [-1.591, 0.647, 4.585], [-4.79, 2.601, 4.608], [-4.791, 0.643, 4.608], [-1.581, 5.198, 6.42], [-1.562, 3.248, 6.428], [-4.8, 3.244, 6.436], [-4.823, 5.199, 6.459], [-3.183, 0.662, 7.291], [-3.172, 2.613, 7.316], [-0.044, 0.65, 7.417], [-6.374, 2.615, 7.426], [-3.2, 5.176, 9.065], [-3.139, 3.252, 9.091], [-6.303, 3.266, 9.269], [-0.071, 5.22, 9.303], [-4.799, 0.67, 10.013], [-4.664, 2.65, 10.116], [-1.748, 0.426, 10.435], [-1.579, 2.812, 10.698], [-3.675, 0.305, 11.833], [-4.001, 2.964, 12.025], [-0.8, 2.876, 13.32], [-4.091, 2.922, 14.221], [-0.697, 0.324, 14.397], [-4.538, 0.328, 14.391], [-3.238, 0.326, 14.417], [-0.487, 2.923, 14.562], [-4.399, 2.922, 16.98], [-1.226, 0.328, 16.947], [-0.551, 2.927, 16.988], [-3.777, 0.335, 16.922], [-3.11, 2.92, 16.916], [-6.31, 0.343, 17.006], [-4.424, 0.318, 19.578], [-1.261, 2.93, 19.575], [-0.588, 0.334, 19.582], [-3.799, 2.924, 19.544], [-3.126, 0.328, 19.559], [-6.346, 2.928, 19.615]]}}], "notes_on_the_results": {"notes": ["in its cell the two crystals have mixed, so the interface isn't abrupt: the barrier there is that of the mixed layer found, and not of the contact's own crystal and face, and the interface energy includes the heat of that reaction, as far as this thin cell and short search let it go", "the search could add or remove atoms at the chemical potentials given, as if from a reservoir, and the interface energy includes what that gained; had the two crystals been their only source, with pure elements left over, the same cells would give 1.24 J/m², or less if those elements reacted in turn"]}, "run_times": ["structure search with the learned potential PET-MAD (93 atoms): 442 s on 16 vCPUs (AMD EPYC).", "r²SCAN relaxation in our DFT code (93 atoms): 80 s on 16 vCPUs (AMD EPYC).", "r²SCAN single point in our DFT code (93 atoms): 195 s on 16 vCPUs (AMD EPYC)."]}